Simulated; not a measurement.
{"material": "amorphous SiO₂/largely crystalline HfO₂ with an oxide layer of 75% Mo and 25% Gd", "family": "dipole layers between amorphous silica and largely crystalline hafnia", "design": {"dopant": "Mo", "codopant": "Gd", "share": 25}, "added_cations_1e14_per_cm2": {"Gd": 1.81, "Mo": 5.44}, "method": "Learned potentials made this structure. NEP89 quenched the two films, and PET-MAD relaxed them, and then, with every mass set to 25 u, melted the middle of the stack at 5000 K, held it at 3200 K for 4.5 ps, cooled it to 1400 K in 9 ps and then to 100 K, and relaxed it. r²SCAN in VASP at 420 eV (PAW, Γ point, dipole correction) then relaxed it for up to 12 steps, towards 0.12 eV/Å. Atoms tagged 0 stayed where the potentials put them, and those tagged 2 moved as one body. A threshold shift is the vacuum step of a blank, which is the same stack with a layer of HfO₂, less this stack's. The learned potential is poor for open 4f shells, so it melted Y in place of Gd, and only the DFT relaxation tells the two apart. There Gd is trivalent, with its 4f electrons held in the core, so their levels are left out of the gap. Our DFT code has no PAW file of Eu, Gd or Yb with 4f in the core, so VASP calculated these cells. The undoped ones are our DFT code's.", "check_against_measurements": "This method missed its check: for six elements, differences between mean shifts were 0.32 V off, where 0.25 was allowed and predicting no change gives 0.44. That supports a large change's direction, and not its size. The other quantities are unchecked. Measured with Gd alone, in other stacks: about −0.35 V from a cap of unknown dose, though +0.11 V without the gate's silicon overlayer (Caraveo-Frescas et al., Applied Physics Letters, 2012). No measured shift was compared for Mo.", "limits": "There is no silicon channel, gate metal or fixed charge, and the layer was put at the interface by hand. The potentials have no explicit long-range electrostatics. PET-MAD's energies favour large dipoles more than r²SCAN's do, so it probably exaggerates differences between layers. The slab's free faces can set its gap. The melt's height is fixed by an assumed volume for each oxide, which the added thickness mostly repeats.", "note": "This is one small glass. Its step scatters from glass to glass by 0.6 to 1.2 V, depending on the layer, so only the mean of many is a prediction. A state's shares are of its weight inside VASP's PAW spheres, and another division would give other shares.", "zero_of_the_shifts": "The blank only adds HfO₂ to HfO₂, which should shift nothing, yet its vacuum step lies 0.26 ± 0.05 V from that of the stack with no layer, for an unknown cause. So the zero of these shifts is unsure by about that much, and those from the blank were mostly more negative than the measured ones.", "threshold_shift_of_all_cells_V": {"mean": -0.372, "standard_error": 0.076, "cells": 127, "mean_from_the_stack_with_no_layer": -0.111}, "r2SCAN": {"vacuum_step_hafnia_less_silica_eV": -1.993, "slab_gap_eV": 2.08, "highest_filled_state_shares": {"O": 0.96, "Si": 0.01, "Hf": 0.0, "Mo": 0.0, "Gd": 0.03}, "lowest_empty_state_shares": {"O": 0.21, "Si": 0.0, "Hf": 0.07, "Mo": 0.72, "Gd": 0.0}, "threshold_shift_V": 0.152, "largest_force_left_eV_per_angstrom": 0.149, "dopants": {"Gd": {"effective_coordination_number": 5.8, "oxygen_bond_angstrom": 2.325, "share_of_its_oxygens_on_Si": 0.4, "share_of_its_oxygens_on_Hf": 0.1}, "Mo": {"effective_coordination_number": 4.06, "oxygen_bond_angstrom": 1.793, "share_of_its_oxygens_on_Si": 0.19, "share_of_its_oxygens_on_Hf": 0.42}}, "Si_O_Si_bridges": 43, "oxygens_on_one_Si": 10, "O_O_bonds": 0}, "structure_from_the_learned_potentials": {"cell_angstrom": [10.5, 10.5, 31.0], "elements": "O Si O Si O O Si Si O Si O Si O O O O Si O O O O Si Si O O O Si O O O O O Si O O O O Si O O O O Si O O Si Si Si O O O Si O O Si O O O O O O Si Si O O O O O Si Si Si Si O Hf O O Hf O O O Hf Hf O O O Hf O Hf O Hf O O Hf O O O O Hf O O O O O Hf Hf O O Hf Hf O O Hf Hf O Hf O O Hf O O O O O O O O Hf O Hf O Hf O O O O O O Hf O O O Hf Hf Hf Mo O O O Mo O Mo O Mo Mo Gd O O O O Mo O O O O O O O O O Gd O O O", "tags": "00111000011111000101011110011001010101110110101111110011011000000000001111222222211212111121222212111111212122222222212111122221112212121111211111111111111111111111111111111", "positions_angstrom": [[10.264, 2.8, 5.701], [2.263, 7.018, 7.245], [4.359, 5.769, 12.78], [9.41, 9.442, 17.186], [4.255, 7.451, 10.829], [3.798, 2.827, 8.49], [10.419, 5.594, 7.741], [8.931, 3.667, 6.21], [3.517, 6.931, 6.242], [5.058, 7.111, 12.224], [6.906, 1.615, 10.293], [3.597, 2.545, 10.073], [7.574, 4.024, 11.678], [5.741, 9.939, 11.284], [2.628, 7.058, 8.826], [5.298, 7.05, 8.066], [6.586, 6.3, 8.658], [6.403, 7.734, 19.53], [7.691, 7.498, 8.723], [8.777, 6.305, 10.788], [1.378, 5.684, 7.062], [1.884, 0.954, 11.91], [4.705, 9.979, 12.558], [9.21, 2.532, 10.255], [0.689, 0.101, 11.253], [4.754, 1.205, 6.549], [3.985, 2.627, 6.886], [4.77, 8.437, 13.111], [2.204, 2.147, 10.842], [5.816, 10.239, 8.519], [1.142, 0.468, 6.331], [4.307, 9.135, 18.445], [9.658, 3.0, 8.771], [3.161, 10.482, 12.272], [2.437, 2.69, 6.337], [2.773, 3.857, 13.21], [10.167, 6.987, 8.517], [7.394, 5.587, 11.299], [3.365, 2.454, 15.456], [5.896, 9.877, 16.247], [7.506, 3.908, 5.423], [1.64, 8.258, 10.805], [5.809, 0.467, 10.012], [3.308, 9.922, 7.641], [8.844, 6.353, 13.936], [5.055, 7.336, 6.479], [0.626, 9.385, 10.208], [9.051, 7.408, 9.619], [6.343, 5.59, 10.059], [8.007, 1.652, 12.728], [9.599, 8.808, 10.2], [2.899, 3.844, 14.838], [1.452, 8.335, 6.737], [1.031, 9.946, 8.738], [2.714, 7.115, 10.416], [4.124, 3.816, 10.926], [5.306, 8.948, 6.255], [2.326, 5.707, 11.159], [6.638, 6.689, 12.265], [5.923, 6.235, 5.613], [10.247, 4.506, 8.923], [1.723, 9.815, 7.316], [6.281, 4.722, 6.184], [6.855, 5.044, 7.674], [4.933, 3.802, 6.256], [8.547, 2.899, 7.592], [9.44, 5.187, 6.519], [0.447, 2.175, 8.186], [0.943, 2.064, 6.616], [4.836, 10.209, 7.214], [3.359, 4.763, 12.01], [7.935, 2.426, 11.318], [2.282, 5.428, 19.908], [0.485, 9.295, 20.105], [0.621, 6.392, 25.513], [0.616, 8.834, 25.575], [9.371, 2.446, 25.152], [2.367, 6.441, 23.555], [4.117, 6.391, 25.512], [2.368, 1.194, 23.571], [2.367, 7.687, 25.144], [3.922, 4.217, 20.058], [9.389, 8.045, 19.963], [9.367, 9.166, 23.762], [10.074, 10.01, 13.773], [5.87, 2.446, 25.152], [4.03, 0.083, 21.901], [5.875, 1.253, 21.515], [7.61, 7.804, 21.755], [2.332, 6.74, 21.432], [5.865, 6.445, 23.554], [1.368, 4.389, 15.289], [0.62, 5.029, 24.036], [2.368, 3.912, 23.755], [7.619, 8.834, 25.577], [0.618, 3.591, 25.571], [7.619, 0.032, 21.945], [9.368, 7.69, 25.145], [9.384, 2.813, 19.932], [4.082, 5.41, 21.829], [5.898, 5.017, 20.005], [3.449, 8.3, 15.656], [9.997, 2.397, 15.387], [9.399, 6.674, 21.455], [4.118, 10.28, 24.053], [0.699, 0.094, 21.812], [9.371, 6.442, 23.558], [0.569, 4.009, 20.183], [7.619, 10.282, 24.055], [5.87, 3.916, 23.758], [7.62, 1.149, 25.53], [2.369, 2.444, 25.153], [0.618, 10.281, 24.053], [9.372, 3.912, 23.753], [7.622, 5.028, 24.034], [0.622, 1.147, 25.529], [4.116, 8.832, 25.573], [9.361, 1.452, 21.459], [4.12, 1.146, 25.528], [6.904, 7.091, 16.072], [4.372, 2.59, 21.25], [9.299, 0.072, 20.057], [0.609, 2.609, 21.729], [5.869, 9.17, 23.765], [7.622, 3.591, 25.567], [5.869, 1.198, 23.571], [5.868, 7.688, 25.144], [2.513, 0.157, 19.886], [7.704, 9.199, 20.243], [6.285, 2.344, 16.014], [4.118, 5.028, 24.036], [2.367, 9.167, 23.762], [7.637, 5.272, 21.883], [9.369, 1.193, 23.572], [0.629, 5.302, 21.872], [7.616, 6.394, 25.508], [4.287, 7.951, 21.301], [2.356, 1.52, 21.447], [9.176, 4.963, 16.378], [3.726, 5.186, 15.342], [4.118, 3.589, 25.569], [7.728, 4.025, 20.21], [5.969, 6.623, 21.3], [6.117, 8.359, 17.49], [10.476, 3.888, 16.34], [2.31, 2.902, 19.937], [4.396, 3.937, 18.012], [0.216, 9.501, 18.102], [5.442, 2.544, 17.56], [0.524, 3.681, 17.992], [8.269, 7.559, 14.97], [1.91, 6.509, 17.189], [3.393, 6.7, 16.397], [3.876, 9.412, 20.109], [3.931, 0.206, 15.699], [5.192, 0.411, 13.795], [5.782, 10.29, 20.117], [7.469, 2.546, 21.558], [2.335, 8.246, 19.963], [0.284, 0.687, 14.744], [9.22, 0.184, 16.125], [4.42, 1.159, 17.769], [7.7, 8.962, 14.08], [0.622, 7.83, 21.687], [1.276, 1.503, 13.348], [4.707, 6.755, 17.59], [4.385, 1.17, 10.198], [6.634, 2.617, 18.91], [9.335, 5.3, 19.939], [7.278, 0.635, 14.574], [7.972, 9.222, 18.006], [9.558, 8.111, 16.169], [1.583, 10.481, 15.646]]}, "structure_after_r2SCAN": {"cell_angstrom": [10.5, 10.5, 31.0], "elements": "O Si O Si O O Si Si O Si O Si O O O O Si O O O O Si Si O O O Si O O O O O Si O O O O Si O O O O Si O O Si Si Si O O O Si O O Si O O O O O O Si Si O O O O O Si Si Si Si O Hf O O Hf O O O Hf Hf O O O Hf O Hf O Hf O O Hf O O O O Hf O O O O O Hf Hf O O Hf Hf O O Hf Hf O Hf O O Hf O O O O O O O O Hf O Hf O Hf O O O O O O Hf O O O Hf Hf Hf Mo O O O Mo O Mo O Mo Mo Gd O O O O Mo O O O O O O O O O Gd O O O", "tags": "00111000011111000101011110011001010101110110101111110011011000000000001111222222211212111121222212111111212122222222212111122221112212121111211111111111111111111111111111111", "positions_angstrom": [[10.264, 2.8, 5.701], [2.263, 7.018, 7.245], [4.462, 5.787, 12.709], [9.567, 9.431, 17.006], [4.266, 7.495, 10.801], [3.798, 2.827, 8.49], [10.419, 5.594, 7.741], [8.931, 3.667, 6.21], [3.517, 6.931, 6.242], [5.113, 7.155, 12.168], [6.941, 1.629, 10.284], [3.634, 2.56, 10.058], [7.6, 4.032, 11.667], [5.78, 9.939, 11.254], [2.628, 7.058, 8.826], [5.298, 7.05, 8.066], [6.586, 6.3, 8.658], [6.573, 7.867, 19.359], [7.691, 7.498, 8.723], [8.812, 6.302, 10.763], [1.378, 5.684, 7.062], [1.916, 0.977, 11.869], [4.737, 10.0, 12.518], [9.248, 2.534, 10.251], [0.717, 0.122, 11.232], [4.754, 1.205, 6.549], [3.985, 2.627, 6.886], [4.806, 8.461, 13.078], [2.24, 2.173, 10.816], [5.816, 10.239, 8.519], [1.142, 0.468, 6.331], [4.488, 9.285, 18.216], [9.658, 3.0, 8.771], [3.193, 10.511, 12.252], [2.437, 2.69, 6.337], [2.976, 3.827, 13.167], [10.167, 6.987, 8.517], [7.436, 5.601, 11.291], [3.694, 2.609, 15.494], [6.099, 9.894, 16.114], [7.506, 3.908, 5.423], [1.635, 8.262, 10.807], [5.846, 0.48, 9.996], [3.308, 9.922, 7.641], [8.954, 6.319, 13.753], [5.055, 7.336, 6.479], [0.627, 9.392, 10.205], [9.057, 7.424, 9.608], [6.361, 5.599, 10.068], [8.142, 1.649, 12.671], [9.598, 8.825, 10.198], [3.106, 3.912, 14.781], [1.452, 8.335, 6.737], [1.031, 9.946, 8.738], [2.721, 7.134, 10.41], [4.184, 3.852, 10.853], [5.306, 8.948, 6.255], [2.367, 5.729, 11.18], [6.699, 6.755, 12.222], [5.923, 6.235, 5.613], [10.247, 4.506, 8.923], [1.723, 9.815, 7.316], [6.281, 4.722, 6.184], [6.855, 5.044, 7.674], [4.933, 3.802, 6.256], [8.547, 2.899, 7.592], [9.44, 5.187, 6.519], [0.447, 2.175, 8.186], [0.943, 2.064, 6.616], [4.836, 10.209, 7.214], [3.452, 4.783, 11.957], [7.979, 2.445, 11.287], [2.481, 5.582, 19.698], [0.664, 9.421, 19.9], [0.822, 6.576, 25.263], [0.816, 9.018, 25.325], [9.571, 2.63, 24.902], [2.567, 6.625, 23.305], [4.317, 6.575, 25.262], [2.568, 1.378, 23.321], [2.567, 7.871, 24.894], [4.115, 4.374, 19.834], [9.567, 8.192, 19.77], [9.568, 9.35, 23.512], [10.546, 9.778, 13.769], [6.07, 2.63, 24.902], [4.221, 0.239, 21.674], [6.064, 1.405, 21.292], [7.798, 7.958, 21.547], [2.527, 6.902, 21.193], [6.065, 6.629, 23.304], [1.544, 4.357, 15.17], [0.821, 5.213, 23.786], [2.568, 4.096, 23.505], [7.819, 9.018, 25.327], [0.819, 3.775, 25.321], [7.812, 0.203, 21.714], [9.568, 7.874, 24.895], [9.577, 2.976, 19.739], [4.276, 5.578, 21.605], [6.084, 5.17, 19.812], [3.531, 8.405, 15.576], [10.074, 2.413, 15.318], [9.587, 6.808, 21.219], [4.318, 10.465, 23.803], [0.902, 0.25, 21.573], [9.571, 6.626, 23.308], [0.764, 4.152, 19.962], [7.82, 10.466, 23.805], [6.07, 4.101, 23.508], [7.82, 1.333, 25.28], [2.569, 2.628, 24.903], [0.818, 10.465, 23.803], [9.572, 4.096, 23.503], [7.822, 5.212, 23.784], [0.822, 1.331, 25.279], [4.317, 9.016, 25.323], [9.545, 1.609, 21.212], [4.32, 1.33, 25.278], [7.039, 7.108, 15.928], [4.579, 2.733, 20.999], [9.485, 0.21, 19.84], [0.803, 2.748, 21.491], [6.07, 9.354, 23.515], [7.822, 3.775, 25.317], [6.069, 1.382, 23.321], [6.068, 7.872, 24.894], [2.738, 0.33, 19.643], [7.896, 9.335, 20.046], [6.456, 2.472, 15.716], [4.318, 5.212, 23.786], [2.568, 9.351, 23.512], [7.849, 5.427, 21.642], [9.57, 1.377, 23.322], [0.818, 5.461, 21.642], [7.817, 6.578, 25.258], [4.474, 8.108, 21.074], [2.545, 1.677, 21.207], [9.356, 5.072, 16.163], [3.854, 5.311, 15.243], [4.318, 3.773, 25.319], [7.923, 4.192, 19.932], [6.163, 6.761, 21.092], [6.29, 8.375, 17.328], [10.601, 3.921, 16.176], [2.507, 3.066, 19.735], [4.538, 4.124, 17.829], [0.381, 9.565, 17.906], [5.618, 2.779, 17.25], [0.669, 3.747, 17.832], [8.425, 7.533, 14.811], [1.99, 6.57, 17.063], [3.49, 6.8, 16.309], [4.082, 9.578, 19.891], [4.094, 0.25, 15.69], [5.258, 0.434, 13.737], [5.974, 10.417, 19.914], [7.619, 2.688, 21.235], [2.519, 8.418, 19.759], [0.435, 0.648, 14.678], [9.351, 0.159, 15.922], [4.768, 1.328, 17.666], [7.901, 8.959, 13.944], [0.808, 7.972, 21.452], [1.311, 1.576, 13.289], [4.805, 6.872, 17.514], [4.434, 1.198, 10.216], [6.937, 2.977, 18.471], [9.535, 5.456, 19.695], [7.391, 0.668, 14.483], [8.143, 9.263, 17.838], [9.712, 8.087, 16.027], [1.77, 10.711, 15.687]]}, "run_times": ["melt and quench of 2 cells with the learned potential PET-MAD, 64 runs (173 atoms): 2,677 to 6,083 s each on 4 vCPUs (AMD EPYC, Intel Xeon).", "r²SCAN relaxation in VASP, 128 runs (173 atoms): 1,698 to 10,120 s each on 16 vCPUs (AMD EPYC, Intel Xeon).", "HSE06 single point in VASP, 4 runs (173 atoms): 1,449 to 2,208 s each on 16 vCPUs (AMD EPYC, Intel Xeon)."]}